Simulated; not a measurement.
{"formula": "RbNaNpO4", "space_group": "I4mm", "property": "relaxed structure and formation energy", "method": {"name": "r²SCAN", "program": "dft", "known_error": "On compounds of Pa to Cm in our tests, with or without rVV10, it missed over 50 measured formation enthalpies by 0.07 to 0.08 eV per atom and 147 volumes by 2.2% on average."}, "notes": ["A learned potential took the relaxation's first steps, and DFT finished it. No distortion of lower symmetry was looked for, except any that an order of spins or orbitals brings, so the crystal may be unstable against one.", "The values with spin–orbit coupling rest on a further run, with no atom moved and the spins started along c. All the others leave it out. With Pa to Cm we haven't tested the coupling's effect on the formation energy against measurement, and it can differ much between functionals and between programs.", "The hull is built from a list of measured and predicted phases of these elements, in the same method. Most of those were relaxed by a learned potential and then loosely by DFT, which in a few left the potential's cell as it was.", "In our tests the cohesive energies of Th to Cm missed by up to 1 eV per atom.", "A label such as O1 counts that element's sites, in the structure's order.", "The formation energy is relative to bcc Rb, bcc Na, α-Np and O₂ molecules.", "Our list of phases has no other structure of this formula, so none was compared.", "A partly filled 5f shell has several states in r²SCAN, and a calculation can end in one that is up to 0.1 eV per atom above the lowest, with another gap and another ranking of the magnetic orders.", "The moments on neptunium are the spins alone, without the orbital moment, which opposes the spin and is usually as large or larger. The real moments on neptunium, and their order, may be quite different, or they may vanish.", "Neptunium has no stable isotope, so this crystal is radioactive.", "Its gap is called direct or indirect in the zone of the magnetic cell, which is twice as large as the crystal's primitive cell and folds its bands. r²SCAN puts the filled 5f levels of neptunium too high and the empty ones too low, so the real gap may be much wider than r²SCAN's, as it was by 1.5 to 2 eV in our tests of three dioxides.", "With spin–orbit coupling a gap in r²SCAN is usually too narrow, so it needn't be nearer the real one than the gap without.", "r²SCAN can choose the wrong magnetic order, or give one to a crystal that really has none."], "structure": {"cell": {"a": 4.321, "c": 13.677}, "sites": [["Rb", "2a", 0, 0, 0], ["Na", "2a", 0, 0, 0.2667], ["Np", "2a", 0, 0, 0.6623], ["O", "2a", 0, 0, 0.5243], ["O", "2a", 0, 0, 0.7997], ["O", "4b", 0, 0.5, 0.1664]], "relaxed_in": "r²SCAN", "before_relaxation": {"source": "a calculated one from the Alexandria database", "space_group": "I4mm", "cell": {"a": 4.341, "c": 13.976}, "sites": [["Rb", "2a", 0, 0, 0], ["Na", "2a", 0, 0, 0.2689], ["Np", "2a", 0, 0, 0.6652], ["O", "2a", 0, 0, 0.5282], ["O", "2a", 0, 0, 0.8019], ["O", "4b", 0, 0.5, 0.1692]]}}, "values": {"formation_energy_eV_per_atom": -2.628, "energy_above_hull_meV_per_atom": 65, "cohesive_energy_eV_per_atom": 5.14, "band_gap_eV": 1.63, "gap_is_direct": true, "least_direct_gap_eV": 1.63, "density_g_per_cm3": 5.33, "volume_Å3_per_atom": 18.24, "magnetic_order": "antiferromagnetic", "kind_of_order_is_decided_in_this_method": true, "net_moment_μB_per_formula_unit": 0.0, "formation_energy_with_spin_orbit_eV_per_atom": -2.661, "band_gap_with_spin_orbit_eV": 1.11, "dimensions_of_bonding": 3, "is_polar": true, "nearest_neighbours_Å": {"Np–O": 1.88, "Na–O": 2.56, "Rb–O": 2.74}, "neighbours": {"Rb": "9 O (1 at 2.74, 4 at 3.07 and 4 at 3.14 Å)", "Na": "8 O (4 at 2.56 and 4 at 3.09 Å) [1 more O at 3.52 Å]", "Np": "6 O (1 at 1.88, 1 at 1.89 and 4 at 2.16 Å, the nearest two 180° apart) [NpO₆ octahedron, uneven bonds]", "O1": "1 Np at 1.89 Å and 4 Rb at 3.07 Å", "O2": "1 Np at 1.88 Å, 1 Rb at 2.74 Å and 4 Na at 3.09 Å", "O3": "2 Np at 2.16 Å (177° apart), 2 Na at 2.56 Å and 2 Rb at 3.14 Å"}, "shortest_distances_of_other_pairs_Å": {"Na–Np": 3.37, "Rb–Na": 3.65, "Rb–Np": 3.78}, "lowest_mixture_of_other_formulas": [{"formula": "Na2NpO4", "space_group": "Pbam", "share_of_atoms": 0.5, "formation_energy_eV_per_atom": -2.678, "structure_is_by_analogy": true}, {"formula": "Rb2NpO4", "space_group": "I4/mmm", "share_of_atoms": 0.5, "formation_energy_eV_per_atom": -2.708, "structure_is_from": "the Materials Project"}], "energy_above_that_mixture_meV_per_atom": 65}, "notes_on_the_results": {"notes": ["Through its 8 O, Na shares faces with 4 Na and 4 Np, and corners with 4 Na. Through its 6 O, Np shares faces with 4 Na, and corners with 4 Np (Np–O–Np 177°). That count leaves out Rb."]}, "run_times": {"relaxation_and_ground_state": ["The learned potential PET-OMat, first guess at the structure, which DFT may not use (7 atoms): 8 s on 4 vCPUs (AMD EPYC).", "r²SCAN single point, 10 runs: from 4 s (7 atoms, 75 k-points, light settings) to 15 s (7 atoms, 288 k-points, spin-polarised) on 4 vCPUs (AMD EPYC), summing to 1.7 min.", "r²SCAN single point, 4 runs (14 atoms, spin-polarised): from 6 s (32 k-points, light settings) to 49 s (144 k-points) on 16 vCPUs, summing to 73 s.", "r²SCAN relaxation (7 atoms, 64 k-points, spin-polarised, 8 steps): 45 s on 4 vCPUs (AMD EPYC).", "r²SCAN single point with band energies, 2 runs (14 atoms, 144 k-points, spin-polarised): 43 s (bands at 63 k-points) and 52 s (bands at 18 k-points) on 16 vCPUs.", "r²SCAN single point with band energies (14 atoms, 36 k-points, bands at 11 k-points, spin-polarised): 29 s on 4 vCPUs (AMD EPYC).", "r²SCAN+SOC single point with band energies, 2 runs (14 atoms, 36 k-points): 37 s (bands at 11 k-points) and 3.5 min (with a search for the band edges over many further k-points) on 16 vCPUs.", "Together these used 2.1 vCPU-hours."]}}